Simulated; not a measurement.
{"formula": "Pb2B2O5", "space_group": "P1", "property": "Raman spectrum", "method": {"name": "harmonic modes at Γ, from force constants, Born charges and Raman tensors by perturbation theory in r²SCAN, with Placzek's formula for a powder's areas at 532 nm and 300 K, off resonance", "program": "The DFT code, with our own scripts for the modes, their symmetries and their areas", "known_error": "In our tests on 40 insulators, half of 110 measured Raman lines were met within 1.4%, and nine in ten within 7%; the line of largest area was the one that is measured strongest in 8 of 10 crystals (whose spectra we took from memory), and no efficiency was set against a measured one."}, "notes": ["Strongest means of largest area. Widths aren't calculated, and a narrow line may stand taller.", "Only a few kinds of bond are examined in naming a mode's motion, so it may also stretch others.", "The vibrations are calculated without spin–orbit coupling, which can shift them with such heavy atoms.", "Stability away from Γ wasn't calculated.", "The remaining notes are on the crystal's structure and ground state.", "The gap in r²SCAN is typically 20 to 30% too narrow, by our tests.", "With spin–orbit coupling a gap in r²SCAN is usually too narrow, so it needn't be nearer the real one than the gap without."], "caution": "Some of these results are doubtful; see the notes after them.", "values": {"lines_allowed_by_symmetry": 78, "strongest_line_cm-1": 108, "strongest_line_percent_of_area": 9, "strongest_line_efficiency_1e-9_per_cm_per_sr": 94, "total_efficiency_1e-9_per_cm_per_sr": 1100, "lines": [{"frequency_cm-1": 41, "symmetry": "A", "area_percent_of_strongest": null, "kinetic_energy_and_motion": "Pb 93%"}, {"frequency_cm-1": 47, "symmetry": "A", "area_percent_of_strongest": null, "kinetic_energy_and_motion": "Pb 95%"}, {"frequency_cm-1": 53, "symmetry": "A", "area_percent_of_strongest": 6, "kinetic_energy_and_motion": "Pb 96%"}, {"frequency_cm-1": 56, "symmetry": "A", "area_percent_of_strongest": 17, "kinetic_energy_and_motion": "Pb 93%"}, {"frequency_cm-1": 63, "symmetry": "A", "area_percent_of_strongest": 18, "kinetic_energy_and_motion": "Pb 97%"}, {"frequency_cm-1": 70, "symmetry": "A", "area_percent_of_strongest": 24, "kinetic_energy_and_motion": "Pb 92%"}, {"frequency_cm-1": 72, "symmetry": "A", "area_percent_of_strongest": 49, "kinetic_energy_and_motion": "Pb 92%"}, {"frequency_cm-1": 81, "symmetry": "A", "area_percent_of_strongest": 23, "kinetic_energy_and_motion": "Pb 89%"}, {"frequency_cm-1": 84, "symmetry": "A", "area_percent_of_strongest": 28, "kinetic_energy_and_motion": "Pb 93%"}, {"frequency_cm-1": 94, "symmetry": "A", "area_percent_of_strongest": 32, "kinetic_energy_and_motion": "Pb 94%"}, {"frequency_cm-1": 97, "symmetry": "A", "area_percent_of_strongest": 54, "kinetic_energy_and_motion": "Pb 93%"}, {"frequency_cm-1": 99, "symmetry": "A", "area_percent_of_strongest": 12, "kinetic_energy_and_motion": "Pb 89%"}, {"frequency_cm-1": 108, "symmetry": "A", "area_percent_of_strongest": 100, "kinetic_energy_and_motion": "Pb 77%, O 21%"}, {"frequency_cm-1": 110, "symmetry": "A", "area_percent_of_strongest": 58, "kinetic_energy_and_motion": "Pb 85%"}, {"frequency_cm-1": 116, "symmetry": "A", "area_percent_of_strongest": 60, "kinetic_energy_and_motion": "O 52%, Pb 44%"}, {"frequency_cm-1": 131, "symmetry": "A", "area_percent_of_strongest": 82, "kinetic_energy_and_motion": "Pb 57%, O 37%"}, {"frequency_cm-1": 135, "symmetry": "A", "area_percent_of_strongest": 34, "kinetic_energy_and_motion": "O 67%, Pb 20%"}, {"frequency_cm-1": 149, "symmetry": "A", "area_percent_of_strongest": 39, "kinetic_energy_and_motion": "O 62%, Pb 26%"}, {"frequency_cm-1": 151, "symmetry": "A", "area_percent_of_strongest": 51, "kinetic_energy_and_motion": "O 61%, Pb 29%"}, {"frequency_cm-1": 162, "symmetry": "A", "area_percent_of_strongest": 22, "kinetic_energy_and_motion": "O 72%, Pb 18%"}, {"frequency_cm-1": 176, "symmetry": "A", "area_percent_of_strongest": 82, "kinetic_energy_and_motion": "O 67%, Pb 22%"}, {"frequency_cm-1": 197, "symmetry": "A", "area_percent_of_strongest": 17, "kinetic_energy_and_motion": "O 82%"}, {"frequency_cm-1": 203, "symmetry": "A", "area_percent_of_strongest": 4, "kinetic_energy_and_motion": "O 81%"}, {"frequency_cm-1": 206, "symmetry": "A", "area_percent_of_strongest": 6, "kinetic_energy_and_motion": "O 80%"}, {"frequency_cm-1": 227, "symmetry": "A", "area_percent_of_strongest": 5, "kinetic_energy_and_motion": "O 89%"}, {"frequency_cm-1": 235, "symmetry": "A", "area_percent_of_strongest": 4, "kinetic_energy_and_motion": "O 84%"}, {"frequency_cm-1": 260, "symmetry": "A", "area_percent_of_strongest": 29, "kinetic_energy_and_motion": "O 85%"}, {"frequency_cm-1": 271, "symmetry": "A", "area_percent_of_strongest": 4, "kinetic_energy_and_motion": "O 91%"}, {"frequency_cm-1": 299, "symmetry": "A", "area_percent_of_strongest": 2, "kinetic_energy_and_motion": "O 88%"}, {"frequency_cm-1": 306, "symmetry": "A", "area_percent_of_strongest": 3, "kinetic_energy_and_motion": "O 91%"}, {"frequency_cm-1": 333, "symmetry": "A", "area_percent_of_strongest": 6, "kinetic_energy_and_motion": "O 92%"}, {"frequency_cm-1": 348, "symmetry": "A", "area_percent_of_strongest": 4, "kinetic_energy_and_motion": "O 95%"}, {"frequency_cm-1": 357, "symmetry": "A", "area_percent_of_strongest": 7, "kinetic_energy_and_motion": "O 94%"}, {"frequency_cm-1": 363, "symmetry": "A", "area_percent_of_strongest": 17, "kinetic_energy_and_motion": "O 94%"}, {"frequency_cm-1": 375, "symmetry": "A", "area_percent_of_strongest": 10, "kinetic_energy_and_motion": "O 91%"}, {"frequency_cm-1": 402, "symmetry": "A", "area_percent_of_strongest": 4, "kinetic_energy_and_motion": "O 94%"}, {"frequency_cm-1": 415, "symmetry": "A", "area_percent_of_strongest": 4, "kinetic_energy_and_motion": "O 97%"}, {"frequency_cm-1": 417, "symmetry": "A", "area_percent_of_strongest": 5, "kinetic_energy_and_motion": "O 95%"}, {"frequency_cm-1": 442, "symmetry": "A", "area_percent_of_strongest": 9, "kinetic_energy_and_motion": "O 91%"}, {"frequency_cm-1": 449, "symmetry": "A", "area_percent_of_strongest": 20, "kinetic_energy_and_motion": "O 96%"}, {"frequency_cm-1": 460, "symmetry": "A", "area_percent_of_strongest": 2, "kinetic_energy_and_motion": "O 89%"}, {"frequency_cm-1": 478, "symmetry": "A", "area_percent_of_strongest": 6, "kinetic_energy_and_motion": "O 89%"}, {"frequency_cm-1": 489, "symmetry": "A", "area_percent_of_strongest": 4, "kinetic_energy_and_motion": "O 84%, B 15%"}, {"frequency_cm-1": 504, "symmetry": "A", "area_percent_of_strongest": 3, "kinetic_energy_and_motion": "O 84%, B 15%"}, {"frequency_cm-1": 539, "symmetry": "A", "area_percent_of_strongest": 1, "kinetic_energy_and_motion": "O 87%"}, {"frequency_cm-1": 552, "symmetry": "A", "area_percent_of_strongest": 2, "kinetic_energy_and_motion": "O 82%, B 18%"}, {"frequency_cm-1": 568, "symmetry": "A", "area_percent_of_strongest": 5, "kinetic_energy_and_motion": "O 88%"}, {"frequency_cm-1": 585, "symmetry": "A", "area_percent_of_strongest": 2, "kinetic_energy_and_motion": "O 84%, B 16%"}, {"frequency_cm-1": 604, "symmetry": "A", "area_percent_of_strongest": "<1", "kinetic_energy_and_motion": "O 80%, B 20%"}, {"frequency_cm-1": 632, "symmetry": "A", "area_percent_of_strongest": "<1", "kinetic_energy_and_motion": "O 71%, B 29%"}, {"frequency_cm-1": 644, "symmetry": "A", "area_percent_of_strongest": 2, "kinetic_energy_and_motion": "O 86%"}, {"frequency_cm-1": 667, "symmetry": "A", "area_percent_of_strongest": 31, "kinetic_energy_and_motion": "O 86%"}, {"frequency_cm-1": 691, "symmetry": "A", "area_percent_of_strongest": 14, "kinetic_energy_and_motion": "B 57%, O 43%"}, {"frequency_cm-1": 701, "symmetry": "A", "area_percent_of_strongest": 2, "kinetic_energy_and_motion": "O 74%, B 26%"}, {"frequency_cm-1": 709, "symmetry": "A", "area_percent_of_strongest": 7, "kinetic_energy_and_motion": "B 55%, O 45%"}, {"frequency_cm-1": 712, "symmetry": "A", "area_percent_of_strongest": 4, "kinetic_energy_and_motion": "B 51%, O 49%"}, {"frequency_cm-1": 726, "symmetry": "A", "area_percent_of_strongest": 1, "kinetic_energy_and_motion": "O 85%, B 15%"}, {"frequency_cm-1": 748, "symmetry": "A", "area_percent_of_strongest": 5, "kinetic_energy_and_motion": "O 88%"}, {"frequency_cm-1": 767, "symmetry": "A", "area_percent_of_strongest": 2, "kinetic_energy_and_motion": "O 74%, B 26%"}, {"frequency_cm-1": 832, "symmetry": "A", "area_percent_of_strongest": 2, "kinetic_energy_and_motion": "B 51%, O 49%; stretches B–O"}, {"frequency_cm-1": 850, "symmetry": "A", "area_percent_of_strongest": 4, "kinetic_energy_and_motion": "B 52%, O 48%; stretches B–O"}, {"frequency_cm-1": 869, "symmetry": "A", "area_percent_of_strongest": 4, "kinetic_energy_and_motion": "B 62%, O 38%; stretches B–O"}, {"frequency_cm-1": 880, "symmetry": "A", "area_percent_of_strongest": 1, "kinetic_energy_and_motion": "B 63%, O 37%; stretches B–O"}, {"frequency_cm-1": 886, "symmetry": "A", "area_percent_of_strongest": 4, "kinetic_energy_and_motion": "O 57%, B 43%; stretches B–O"}, {"frequency_cm-1": 904, "symmetry": "A", "area_percent_of_strongest": 7, "kinetic_energy_and_motion": "B 61%, O 39%; stretches B–O"}, {"frequency_cm-1": 910, "symmetry": "A", "area_percent_of_strongest": 7, "kinetic_energy_and_motion": "B 66%, O 34%; stretches B–O"}, {"frequency_cm-1": 940, "symmetry": "A", "area_percent_of_strongest": 4, "kinetic_energy_and_motion": "B 60%, O 40%; stretches B–O"}, {"frequency_cm-1": 958, "symmetry": "A", "area_percent_of_strongest": 3, "kinetic_energy_and_motion": "O 51%, B 49%; stretches B–O"}, {"frequency_cm-1": 983, "symmetry": "A", "area_percent_of_strongest": 5, "kinetic_energy_and_motion": "B 60%, O 40%; stretches B–O"}, {"frequency_cm-1": 991, "symmetry": "A", "area_percent_of_strongest": 6, "kinetic_energy_and_motion": "B 61%, O 39%; stretches B–O"}, {"frequency_cm-1": 1020, "symmetry": "A", "area_percent_of_strongest": 2, "kinetic_energy_and_motion": "B 74%, O 26%; stretches B–O"}, {"frequency_cm-1": 1030, "symmetry": "A", "area_percent_of_strongest": 3, "kinetic_energy_and_motion": "O 65%, B 35%; stretches B–O"}, {"frequency_cm-1": 1046, "symmetry": "A", "area_percent_of_strongest": 8, "kinetic_energy_and_motion": "O 54%, B 46%; stretches B–O"}, {"frequency_cm-1": 1078, "symmetry": "A", "area_percent_of_strongest": 4, "kinetic_energy_and_motion": "B 76%, O 24%; stretches B–O"}, {"frequency_cm-1": 1258, "symmetry": "A", "area_percent_of_strongest": 2, "kinetic_energy_and_motion": "B 70%, O 29%; stretches B–O"}, {"frequency_cm-1": 1269, "symmetry": "A", "area_percent_of_strongest": 2, "kinetic_energy_and_motion": "B 70%, O 30%; stretches B–O"}, {"frequency_cm-1": 1315, "symmetry": "A", "area_percent_of_strongest": 7, "kinetic_energy_and_motion": "B 76%, O 24%; stretches B–O"}, {"frequency_cm-1": 1336, "symmetry": "A", "area_percent_of_strongest": 2, "kinetic_energy_and_motion": "B 75%, O 25%; stretches B–O"}], "optical_modes_by_where_symmetry_allows_them": {"Raman and infrared": "78A"}, "mean_electronic_permittivity": 4.17}, "structure": {"cell": {"a": 6.999, "b": 7.243, "c": 7.843, "alpha": 76.39, "beta": 76.63, "gamma": 73.66}, "sites": [["Pb", "1a", 0, 0, 0], ["Pb", "1a", 0.0168, 0.0841, 0.4871], ["Pb", "1a", 0.1926, 0.5564, 0.328], ["Pb", "1a", 0.566, 0.9541, 0.8559], ["Pb", "1a", 0.6642, 0.4707, 0.6621], ["Pb", "1a", 0.7514, 0.4872, 0.1711], ["B", "1a", 0.0431, 0.6396, 0.7983], ["B", "1a", 0.1895, 0.3099, 0.6991], ["B", "1a", 0.2023, 0.3453, 0.0069], ["B", "1a", 0.4906, 0.8596, 0.3942], ["B", "1a", 0.5234, 0.1634, 0.1583], ["B", "1a", 0.53, 0.1572, 0.4825], ["O", "1a", 0.0334, 0.2586, 0.0983], ["O", "1a", 0.0455, 0.1889, 0.7305], ["O", "1a", 0.0782, 0.5215, 0.6735], ["O", "1a", 0.117, 0.562, 0.9557], ["O", "1a", 0.305, 0.266, 0.8427], ["O", "1a", 0.3255, 0.2877, 0.5236], ["O", "1a", 0.3445, 0.3235, 0.1262], ["O", "1a", 0.4699, 0.9702, 0.2272], ["O", "1a", 0.4866, 0.6675, 0.4335], ["O", "1a", 0.5153, 0.9504, 0.5223], ["O", "1a", 0.614, 0.2102, 0.2933], ["O", "1a", 0.6627, 0.1712, 0.5965], ["O", "1a", 0.6709, 0.1463, 0.9938], ["O", "1a", 0.9023, 0.4318, 0.407], ["O", "1a", 0.9314, 0.8271, 0.7695]], "relaxed_in": "r²SCAN", "starting_structure": "a calculated one from the Materials Project"}, "ground_state": {"method": "r²SCAN", "program": "dft", "energy_above_hull_meV_per_atom": 0, "magnetic_order": "none"}, "notes_on_the_results": {"notes": ["Its lines under 50 cm⁻¹ aren't counted among the strongest, in the shares or in the efficiencies. They lie close to the laser's own line, and their areas go nearly as the inverse square of an unsure frequency. As calculated, and in percent of the strongest line above 50 cm⁻¹, those areas are 30 at 41 and 39 at 47 cm⁻¹.", "The line at 176 cm⁻¹ is 82% as strong as the strongest, so a small error could make them change places.", "A spectrum might not resolve the strongest and the line at 109.6 cm⁻¹. As one line, they would have an efficiency of 148 × 10⁻⁹ per cm and steradian, but only vibrations that symmetry makes equal count as one line here.", "In the vibration at 108 cm⁻¹, with the largest move of an atom taken as 0.1 Å, the first-order changes of length include −0.02 to +0.07 Å for Pb–O (2.24 to 2.62 Å long, and changing most at 2.61).", "For the three strongest lines above 50 cm⁻¹, the sites with at least 15% of the kinetic energy are: Pb4 (23%), Pb2 (17%) and Pb1 (16%) in the A line at 108 cm⁻¹; none in the A line at 176 cm⁻¹; Pb2 (27%) in the A line at 131 cm⁻¹. An element's sites are numbered in the structure's order.", "Polar modes are given at their transverse frequencies, with only the Raman area that is scattered within about 15 cm⁻¹ of those. Their longitudinal and oblique waves scatter at other frequencies, up to 1381 cm⁻¹, and are left out of the lines, the total and the shares."]}, "run_times": {"this_property": ["r²SCAN DFPT Γ-point phonons, permittivity and Born charges with their ground state (27 atoms, 36 k-points, further k-points of its own for the field's response): 1.8 min on 16 vCPUs (AMD EPYC).", "r²SCAN DFPT Raman tensors and χ⁽²⁾ with their ground state (27 atoms, 18 k-points, 3×3×3 k-mesh for the density and further k-points of its own for the field's response): 2.4 min on 16 vCPUs (AMD EPYC).", "Together these used 67 vCPU-minutes."]}}